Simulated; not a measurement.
{"formula": "DyMnB4", "space_group": "Pbam", "property": "surface energy and work function", "of": {"face": "(1 1 0)", "termination": "DyB, with B at 0.41 Å beneath it as cut"}, "method": {"name": "r²SCAN on a slab", "program": "our DFT code", "known_error": "In our r²SCAN tests on four faces of Fe and Ni, work functions were 0.25 to 1.0 eV too low, and Fe's mean surface energy matched measurement; other magnets' are untested."}, "notes": ["The slab was started in the crystal's magnetic order, and no other was tried at the face.", "The surface stress is rough: in our test on one face of a metal, it went from 0.8 to 1.9 N/m with the mesh and the thickness.", "The moments are sizes, for each element's outermost atoms, however deep those lie. Each is within a sphere whose radius is about 0.4 of its atom's shortest bond, so a change in that bond at the face changes the value by that alone.", "The slab is bare and stoichiometric. A learned potential (PET-OMat) chose its cut and starting positions, from which r²SCAN relaxed it. A reconstruction may have been missed, and no other thickness was tried.", "The remaining notes are on the crystal's structure and ground state.", "Dy is calculated as trivalent, with its 4f electrons held in the core, so their moment and levels are left out. Its PAW file is pslibrary's, regenerated with an added f projector that was set by agreement with VASP.", "r²SCAN can give a metal moments that are too large, or that the real one lacks, and can choose the wrong order."], "structure": {"cell": {"a": 5.936, "b": 11.504, "c": 3.4}, "sites": [["Dy", "4g", 0.127, 0.1507, 0], ["Mn", "4g", 0.1328, 0.4138, 0], ["B", "4h", 0.0236, 0.691, 0.5], ["B", "4h", 0.1123, 0.5466, 0.5], ["B", "4h", 0.1373, 0.9677, 0.5], ["B", "4h", 0.2157, 0.8149, 0.5]], "relaxed_in": "r²SCAN", "starting_structure": "a calculated one from the Materials Project", "slab": {"atoms": 48, "thickness_A": 10.5, "surface_cell": {"a": 3.4, "b": 12.96, "gamma": 90.0}}}, "values": {"surface_energy_J_per_m2": 2.93, "work_function_eV": 3.77, "tensile_surface_stress_averaged_over_directions_N_per_m": 2.2, "outer_atoms_move_out_from_slab_middle_A": {"B": -0.13, "Dy": -0.03}, "moment_within_spheres_of_topmost_atoms_μB": {"Mn": 2.06}, "their_moment_within_spheres_in_the_crystal_μB": {"Mn": 2.12}}, "ground_state": {"method": "r²SCAN", "program": "our DFT code", "energy_above_hull_meV_per_atom": 0, "magnetic_order_without_4f_moments": "antiferromagnetic"}, "notes_on_the_results": {"notes": ["The cut breaks 45.4 Dy–B (2.59 to 2.72 Å), 13.6 Dy–Mn (3.02 to 3.09 Å) and 9.1 B–B (1.79 to 1.82 Å) bonds per nm², for the two new faces together."]}, "run_times": {"this_property": ["The learned potential PET-OMat, first guess at the structure, which DFT may not use (48 atoms): 17 s on 4 vCPUs (Intel Xeon).", "The learned potential PET-OMat, screening and relaxations of candidate slabs, 5 runs: from 81 s (at most 96 atoms, 1 face) to 6.6 min (at most 200 atoms, 8 faces) on 16 vCPUs, summing to 15 min.", "Our DFT code, r²SCAN relaxation in a fixed cell, 3 runs (spin-polarised, cell with vacuum): from 1.9 min (48 atoms, 44 k-points, 6 steps) to 4.6 min (96 atoms, 22 k-points, 5 steps) on 16 vCPUs (Intel Xeon), summing to 9.1 min.", "Our DFT code, r²SCAN single point, 6 runs (spin-polarised): from 86 s (48 atoms, 480 k-points) to 7.1 min (96 atoms, 48 k-points, cell with vacuum) on 16 vCPUs, summing to 17 min.", "Together these used 11 vCPU-hours.", "These runs were for 3 cuts of its faces together."]}}